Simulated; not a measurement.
{"formula": "Sr3CaNi2W2O12", "space_group": "P1", "property": "piezoelectric response", "method": {"name": "r²SCAN+U (U = 2.4 eV on Ni and 3 eV on W), from the Berry phases and stresses of strained cells, the Born charges and the vibrations at Γ, at 0 K, with those charges from Berry phases, and with the electronic permittivity in HSE06, in its magnetic order", "program": "dft", "known_error": "In our tests of r²SCAN on three crystals like wurtzite, d₃₃ was 2 to 20% from the measured one, and a soft crystal's coefficients, or those whose electrons' and atoms' parts largely cancel, can be much further off; none of those tests was on a magnet."}, "notes": ["Perturbation theory here doesn't take r²SCAN with spin, so the electronic permittivity, on which k² and g rest in part, is HSE06's. In our tests HSE06's electronic permittivity was 5% below the measured one in MnO, and 7 to 25% below PBEsol+U's in four oxides.", "The coefficients are the independent ones of one domain, in Voigt's notation, with x along a and y in the plane of a and b. e is for a held strain, and d for a free crystal. Both change sign in the inverted crystal.", "The values leave out spin–orbit coupling.", "The remaining notes are on the crystal's structure and ground state.", "In our tests on oxides of divalent Mn or Ni, the gap in r²SCAN with a U was mostly too narrow, by up to 1.8 eV.", "r²SCAN+U can choose the wrong magnetic order, or give one to a crystal that really has none."], "structure": {"cell": {"a": 5.553, "b": 5.56, "c": 7.855, "alpha": 90.08, "beta": 90.03, "gamma": 90}, "sites": [["Sr", "1a", 0, 0, 0], ["Sr", "1a", 0.009, 0.0439, 0.5013], ["Sr", "1a", 0.5072, 0.5047, 0.0009], ["Ca", "1a", 0.5015, 0.5581, 0.4992], ["Ni", "1a", 0.0055, 0.5227, 0.7491], ["Ni", "1a", 0.5053, 0.0252, 0.2519], ["W", "1a", 0.0039, 0.523, 0.2538], ["W", "1a", 0.5072, 0.0241, 0.748], ["O", "1a", 0.0574, 0.5174, 0.0118], ["O", "1a", 0.2194, 0.7913, 0.2767], ["O", "1a", 0.2373, 0.81, 0.7276], ["O", "1a", 0.2786, 0.3185, 0.2933], ["O", "1a", 0.3039, 0.2991, 0.7086], ["O", "1a", 0.4516, 0.0422, 0.9896], ["O", "1a", 0.5579, 0.9927, 0.5085], ["O", "1a", 0.7178, 0.7543, 0.7816], ["O", "1a", 0.7388, 0.7382, 0.2201], ["O", "1a", 0.7782, 0.233, 0.7716], ["O", "1a", 0.7967, 0.2511, 0.2277], ["O", "1a", 0.9328, 0.5263, 0.4924]], "relaxed_in": "r²SCAN+U (U = 2.4 eV on Ni and 3 eV on W)", "starting_structure": "a calculated one from the Materials Project"}, "values": {"largest_longitudinal_e_C_per_m2": 0.22, "largest_longitudinal_d_pC_per_N": 1.6, "largest_shear_d_pC_per_N": 3.6, "size_of_hydrostatic_d_pC_per_N": 0.3, "largest_longitudinal_g_mV_m_per_N": 10.4, "largest_thickness_coupling_k2_percent": 0.1, "largest_shear_thickness_coupling_k2_percent": 0.3, "largest_clamped_film_e31f_C_per_m2": 0.32, "largest_harvesting_figure_GPa": 0.65, "e_C_per_m2": {"e11": -0.16, "e12": -0.09, "e13": 0.21, "e14": 0.03, "e15": 0.09, "e16": -0.09, "e21": 0.06, "e22": 0.12, "e23": -0.05, "e24": -0.13, "e25": -0.02, "e26": -0.03, "e31": 0.1, "e32": -0.14, "e33": 0.04, "e34": -0.11, "e35": -0.05, "e36": 0.0}, "d_pC_per_N": {"d11": -1.2, "d12": -0.6, "d13": 1.7, "d14": 0.4, "d15": 1.1, "d16": -1.4, "d21": 0.3, "d22": 0.7, "d23": -0.6, "d24": -1.6, "d25": -0.3, "d26": -0.5, "d31": 0.6, "d32": -1.0, "d33": 0.3, "d34": -1.3, "d35": -0.7, "d36": 0.1}}, "ground_state": {"method": "r²SCAN+U", "program": "dft", "energy_above_hull_meV_per_atom": 10, "magnetic_order": "antiferromagnetic"}, "notes_on_the_results": {"notes": ["Elastic constants, with the atoms free and no field: C₁₁ = 257, C₁₂ = 102, C₁₃ = 120, C₂₂ = 243, C₂₃ = 106, C₃₃ = 243, C₄₄ = 84.9, C₅₅ = 82.2 and C₆₆ = 65.5 GPa, among others.", "The longitudinal e is largest in size along (x, y, z) = (−0.93, −0.18, 0.31), at +0.22 C/m². Of that, +0.02 comes from the electrons with the atoms held, and +0.20 from the atoms' shifts, to which the vibration at 97 cm⁻¹ (53% O, 30% Sr and 14% Ca, by kinetic energy) gives +0.15.", "A plate's most nearly longitudinal thickness vibration has a coupling k² of up to 0.1%, with the plate's normal along (x, y, z) = (−0.94, −0.21, 0.29). Along it, the static permittivity with the cell held is 17.9, and the stiffness against stretching is 258 GPa. A shear thickness vibration's k² is up to 0.3%, with the normal along (x, y, z) = (−0.79, 0.32, 0.52). Its motion is along (x, y, z) = (0.53, 0.77, 0.36), with an e of 0.19 C/m² in size and a stiffness at zero field of 71.4 GPa. The static permittivity along that normal is 19.4.", "In a film that its substrate holds in the plane, the transverse coefficient e₃₁,f, which is the charge on its faces for a stretch in the plane, is up to 0.32 C/m² in size, with the film's normal along (x, y, z) = (−0.97, 0.06, 0.23). With that normal, e₃₁,f is −0.32 C/m² for a stretch along (x, y, z) = (0.24, 0.12, 0.96), against −0.01 for one across that. Of the −0.32, −0.02 comes from the electrons with the atoms held, and −0.30 from the atoms' shifts, to which the vibration at 97 cm⁻¹ (53% O, 30% Sr and 14% Ca, by kinetic energy) gives −0.21. The harvesting figure e₃₁,f²/ε is up to 0.65 GPa, with the normal along (x, y, z) = (−0.97, 0.00, 0.24), where the film's relative permittivity is 18.3.", "In size, the largest longitudinal d is 1.6 pC/N, along (x, y, z) = (−0.93, −0.25, 0.25). The largest voltage coefficient g of a plate with electrodes on its faces, which is d over the free crystal's permittivity, both along its normal, is 10.4 mV m/N, along (x, y, z) = (−0.93, −0.28, 0.24). The largest shear coefficient of any cut is 3.6 pC/N in size, with the field along (x, y, z) = (−0.82, 0.57, 0.00), and the shear in the plane normal to the field. The hydrostatic coefficient, which is the polarisation that an equal pressure on all sides gives, is 0.3 pC/N in size.", "For comparison, the crystal was relaxed again and calculated wholly in PBEsol, with a U of 6.2 eV on Ni and 6.2 eV on W. Its volume there is 0.8% smaller. Its gap on the k-mesh is then 3.46 eV. That gives a largest longitudinal e of 0.24 C/m² and d of 1.8 pC/N. That relaxation, and any run in PBEsol with phonons or Berry phases, count in this record's times, but not in its values."]}, "run_times": {"this_property": ["r²SCAN+U finite-difference Γ-point phonons with their ground state (40 atoms, 16 k-points, spin-polarised): 1.9 h on 16 vCPUs (Intel Xeon).", "r²SCAN+U single point with Berry-phase polarisation, 134 runs (40 atoms, spin-polarised): from 31 s (36 k-points) to 2.8 min (45 k-points) on 16 vCPUs, summing to 2.8 h.", "HSE06 single point (40 atoms, 8 k-points, spin-polarised): 4.2 min on 16 vCPUs (Intel Xeon).", "HSE06 DFPT permittivity and Born charges with their ground state (40 atoms, 8 k-points, further k-points of its own for the field's response, spin-polarised): 31 min on 32 vCPUs (Intel Xeon).", "PBEsol+U single point, 2 runs (40 atoms, spin-polarised): 40 s (16 k-points) and 2.7 min (84 k-points) on 16 vCPUs (Intel Xeon).", "PBEsol+U relaxation (40 atoms, 16 k-points, spin-polarised, 5 steps): 23 s on 16 vCPUs (AMD EPYC).", "PBEsol+U single point with band energies, 3 runs (40 atoms, 84 k-points, spin-polarised): from 85 s (bands at 15 k-points) to 5.5 min (bands at 91 k-points) on 16 vCPUs, summing to 11 min.", "PBEsol+U DFPT Γ-point phonons, permittivity and Born charges with their ground state (40 atoms, 16 k-points, further k-points of its own for the field's response, spin-polarised): 16 min on 16 vCPUs (Intel Xeon).", "PBEsol+U single point with Berry-phase polarisation, 13 runs (40 atoms, 45 k-points, spin-polarised): 38 s to 1.7 min each on 16 vCPUs, summing to 15 min.", "Together these used 105 vCPU-hours."]}}